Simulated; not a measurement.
{"formula": "Ba4AgAuO6", "space_group": "Cmcm", "property": "Seebeck coefficient against doping and temperature", "of": {"carriers": "electrons"}, "method": {"name": "Boltzmann equation at a constant relaxation time, on HSE06's bands with spin–orbit coupling, as our own script fitted them to its levels and r²SCAN's", "program": "The DFT code and BoltzTraP2 26.3.1", "known_error": "In our only tests with gaps over 1 eV in r²SCAN, on three oxides and TiCoSb, whose gaps reach 2.2 eV, it fell short of all 14 measured coefficients, typically by a third."}, "notes": ["BoltzTraP2 interpolated the bands from 242 k-points that symmetry leaves distinct, and misses further points near the edges by about 2 meV.", "Each mass is that of one parabolic band with as many electrons and the same conductivity or Seebeck coefficient.", "The values without an axis are for grains of all orientations side by side.", "While one sign of carrier conducts, the coefficient depends on how the relaxation time changes with energy, and not on its length. The second set of values has scattering in proportion to the density of states, which in doped crystals missed measurements by more, nearly always falling short, and sometimes had the wrong sign.", "The highest power factor is sought among the dopings of 10¹⁷ to 10²¹ per cm³ that give the coefficient the carriers' own sign, and leave the Fermi level within 0.5 eV of the gap.", "Doping only moves the Fermi level in the static crystal's bands, which is crude at 10²¹ per cm³. Phonon drag and polarons are left out, and whether the crystal can be so doped or so heated isn't calculated.", "The remaining notes are on the crystal's structure and ground state.", "r²SCAN puts Cu's and Ag's filled d levels too high, so such a compound's gap is typically 0.8 to 1.5 eV too narrow, and can close."], "structure": {"cell": {"a": 13.258, "b": 5.807, "c": 11.431}, "sites": [["Ag", "4c", 0, 0.4052, 0.25], ["Ba", "8e", 0.3536, 0, 0], ["Ba", "8g", 0.1457, 0.9338, 0.25], ["Au", "4a", 0, 0, 0], ["O", "8e", 0.1538, 0, 0], ["O", "8f", 0, 0.27, 0.6089], ["O", "8g", 0.1598, 0.4022, 0.25]], "relaxed_in": "r²SCAN", "starting_structure": "a measured one from the Crystallography Open Database"}, "values": {"net_doping_per_cm3": [1e+18, 1e+19, 1e+20, 1e+21], "seebeck_coefficient_microvolt_per_K": {"300 K": [-633, -436, -247, -84], "600 K": [-712, -514, -317, -123], "900 K": [-742, -544, -346, -146]}, "seebeck_coefficient_with_scattering_by_density_of_states_microvolt_per_K": {"300 K": [-534, -338, -160, -56], "600 K": [-653, -455, -262, -92], "900 K": [-711, -513, -316, -132]}, "seebeck_coefficient_by_axis_microvolt_per_K": {"a": {"300 K": [-619, -422, -232, -69], "600 K": [-700, -502, -305, -115], "900 K": [-738, -539, -341, -145]}, "b": {"300 K": [-647, -450, -260, -89], "600 K": [-718, -519, -322, -123], "900 K": [-744, -545, -347, -144]}, "c": {"300 K": [-631, -434, -246, -87], "600 K": [-714, -516, -319, -126], "900 K": [-744, -546, -347, -147]}}, "conductivity_over_relaxation_time_1e18_per_ohm_m_s": {"300 K": [0.022, 0.22, 2.1, 17], "600 K": [0.016, 0.16, 1.6, 13], "900 K": [0.012, 0.12, 1.1, 9.6]}, "conductivity_over_relaxation_time_by_axis_1e18_per_ohm_m_s": {"a": {"300 K": [0.016, 0.16, 1.5, 10], "600 K": [0.01, 0.1, 0.98, 7.5], "900 K": [0.0072, 0.071, 0.7, 5.7]}, "b": {"300 K": [0.021, 0.21, 2.0, 18], "600 K": [0.016, 0.16, 1.6, 14], "900 K": [0.012, 0.12, 1.2, 10]}, "c": {"300 K": [0.03, 0.29, 2.8, 22], "600 K": [0.021, 0.21, 2.1, 17], "900 K": [0.016, 0.16, 1.6, 13]}}, "fermi_level_above_the_conduction_band_bottom_eV": {"300 K": [-0.12, -0.06, 0.01, 0.1], "600 K": [-0.31, -0.19, -0.07, 0.08], "900 K": [-0.52, -0.34, -0.16, 0.04]}, "conductivity_mass_in_electron_masses": {"300 K": [1.3, 1.3, 1.3, 1.7], "600 K": [1.8, 1.8, 1.8, 2.2], "900 K": [2.4, 2.4, 2.5, 2.9]}, "seebeck_mass_in_electron_masses": {"300 K": [3.0, 3.0, 3.1, 2.9], "600 K": [2.7, 2.7, 2.7, 2.3], "900 K": [2.3, 2.3, 2.3, 1.9]}, "highest_power_factor_over_relaxation_time_1e10_W_per_m_K2_s": {"300 K": 17, "600 K": 23, "900 K": 23}, "doping_at_that_power_factor_per_cm3": {"300 K": 4e+20, "600 K": 5e+20, "900 K": 6e+20}, "seebeck_coefficient_at_that_power_factor_microvolt_per_K": {"300 K": -155, "600 K": -187, "900 K": -196}, "gap_of_these_bands_eV": 3.09}, "ground_state": {"method": "r²SCAN", "program": "dft", "energy_above_hull_meV_per_atom": 0, "magnetic_order": "none"}, "notes_on_the_results": {"notes": ["The bands are r²SCAN's, corrected by a fit to HSE06's own levels at 48 k-points. Near the edges the fit misses a point that is left out of it by about 14 meV, on average.", "The bands have a gap of 3.09 eV, against a gap of 2.25 eV in r²SCAN with spin–orbit coupling.", "Within 0.3 eV of their bottom, the conduction bands have minima at the zone-boundary point k = (1, 0, 0.5) (one valley, shared by 2 bands), at the zone-boundary point k = (0, 0, 0.5) (one valley, shared by 2 bands, 0.03 eV higher) and at a point near k = (0, 0.11, 0) (2 valleys, 0.20 eV higher). Here k is in the reciprocal axes of the conventional cell. Near the conduction band's bottom the fit misses one of HSE06's own levels by 54 meV, so a valley there may be only the fit's, and the electrons' masses and coefficients may be well off. Valleys with a barrier of under 15 meV between them count as one."]}, "run_times": {"this_property": ["r²SCAN+SOC single point with band energies, 7 runs (24 atoms, 24 k-points): from 24 s (bands at 6 k-points) to 84 s (bands at 63 k-points) on 16 vCPUs (AMD EPYC), summing to 6.7 min.", "Gaussian-process model of a hybrid's correction to the bands, 4 runs: 1 to 3 s each on 4 vCPUs (AMD EPYC), summing to 8 s.", "HSE06+SOC single point with band energies, 7 runs (24 atoms, 12 k-points, bands at 6 k-points, light settings): 85 s to 2.1 min each on 32 vCPUs (AMD EPYC), summing to 12 min.", "BoltzTraP2, band interpolation and Boltzmann transport (24 atoms, 18 bands, 242 irreducible k-points): 5 s on 4 vCPUs (AMD EPYC).", "BoltzTraP2, band interpolation and search for valleys (24 atoms, 18 bands, 242 irreducible k-points): 3 s on 4 vCPUs (AMD EPYC).", "Together these used 8.5 vCPU-hours."]}}